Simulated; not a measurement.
{"formula": "InVO4", "space_group": "Cmcm", "property": "the gap and the moments in a hybrid functional", "method": {"name": "a hybrid functional, starting from the crystal as relaxed in r²SCAN", "program": "dft", "settings": {"hybrid": "B3LYP"}, "run_in": "B3LYP", "as_run": ["The DFT code calculated the crystal as relaxed in r²SCAN, with no atom moved, in B3LYP, which has 20% exact exchange at every range, with parameters fitted to molecules."], "in_general": "Bands and any moments are made self-consistent in the hybrid from the ground state's magnetic order, with atoms held and without spin–orbit coupling. The less a crystal screens, the more exact exchange it needs. In our tests against 125 nonmagnetic solids' measured gaps, HSE06 was mostly nearer where PBE0 gave under 5 eV, which averaged 0.5 too wide. PBE0 was nearer above. Beyond 6.5 eV both fell short. The DFT code gives the levels and the moments, and our own scripts find the band edges among them."}, "notes": ["The DFT code calculated the crystal as relaxed in r²SCAN, with no atom moved, in B3LYP, which has 20% exact exchange at every range, with parameters fitted to molecules."], "values": {"band_gap_by_B3LYP_in_eV": 4.98}, "structure": {"cell": {"a": 5.745, "b": 8.523, "c": 6.645}, "sites": [["In", "4a", 0, 0, 0], ["V", "4c", 0, 0.3599, 0.25], ["O", "8f", 0, 0.248, 0.0458], ["O", "8g", 0.2431, 0.9752, 0.25]], "relaxed_in": "r²SCAN", "starting_structure": "a measured one from the Crystallography Open Database"}, "notes_on_the_results": {"notes": ["Band gap (B3LYP): 4.98 eV, direct, at the zone-boundary point k = (0, 1, 0). r²SCAN's own gap is 3.60 eV, and direct. Here k is in the reciprocal axes of the conventional cell."]}, "run_times": {"this_calculation": ["B3LYP single point with band energies (12 atoms, 45 k-points, bands at 5 k-points): 27 s on 16 vCPUs (AMD EPYC)."]}}